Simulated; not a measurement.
{"formula": "Na2SiO2(OH)2·4H2O", "space_group": "P-1", "property": "Bader charges", "method": {"name": "r²SCAN+rVV10, with Bader's analysis of the density", "program": "our DFT code", "known_error": "In our tests on over 100 crystals, our DFT code's and VASP's mean charges of an element differed by 0.01 e in the median, and by about 0.3 e at most, in perchlorates, where our DFT code's match a calculation with all the electrons."}, "notes": ["Sites are numbered by element in the order of the structure's list, and are given only where an element's atoms differ by 0.05 e or more.", "A Bader charge is not an oxidation state: in a salt it's usually smaller, and in an alloy it also counts how the atoms share the space.", "Our own script averages the atoms' charges, and gives any maximum of the density on a bond between two like atoms of a non-metal or metalloid to those atoms.", "The remaining notes are on the crystal's structure and ground state.", "The gap in r²SCAN+rVV10 is typically 20 to 30% too narrow, by our tests."], "values": {"mean_charges_e": {"Na": 0.89, "H": 0.63, "Si": 3.3, "O": -1.43}, "charges_of_unlike_sites_e": {"O1": -1.32, "O2": -1.3, "O3": -1.32, "O4": -1.5, "O5": -1.58, "O6": -1.52, "O7": -1.32, "O8": -1.57}, "mean_basin_volumes_Å3": {"Na": 8.9, "H": 1.6, "Si": 2.9, "O": 19.0}}, "structure": {"cell": {"a": 6.593, "b": 7.843, "c": 8.425, "alpha": 108.71, "beta": 98.05, "gamma": 105.1}, "sites": [["Na", "2i", 0.129, 0.3133, 0.1612], ["Na", "2i", 0.3168, 0.5429, 0.6502], ["H", "2i", 0.0062, 0.8437, 0.2143], ["H", "2i", 0.0703, 0.7697, 0.5797], ["H", "2i", 0.1395, 0.1671, 0.4131], ["H", "2i", 0.1533, 0.469, 0.8915], ["H", "2i", 0.2488, 0.1908, 0.8454], ["H", "2i", 0.2821, 0.9181, 0.4399], ["H", "2i", 0.2912, 0.6869, 0.9879], ["H", "2i", 0.3846, 0.6795, 0.4051], ["H", "2i", 0.422, 0.139, 0.0422], ["H", "2i", 0.4586, 0.68, 0.2385], ["Si", "2i", 0.4699, 0.0359, 0.2667], ["O", "2i", 0.0868, 0.2745, 0.4215], ["O", "2i", 0.1286, 0.2398, 0.8729], ["O", "2i", 0.1722, 0.5959, 0.8868], ["O", "2i", 0.2598, 0.9761, 0.3511], ["O", "2i", 0.3254, 0.8167, 0.5766], ["O", "2i", 0.3847, 0.1541, 0.1551], ["O", "2i", 0.4198, 0.5964, 0.3032], ["O", "2i", 0.4876, 0.1483, 0.857]], "relaxed_in": "r²SCAN+rVV10", "starting_structure": "a calculated one from the Materials Project"}, "ground_state": {"method": "r²SCAN+rVV10", "program": "our DFT code", "energy_above_hull_meV_per_atom": 3, "magnetic_order": "none"}, "notes_on_the_results": {"notes": ["The basins leave out 2% of the cell, where the density is under 0.001 electrons per bohr³."]}, "run_times": {"this_property": ["Our DFT code, r²SCAN+rVV10 single point with Bader charges (42 atoms, 120 k-points): 26 s on 16 vCPUs (AMD EPYC)."]}}